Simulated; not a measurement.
{"formula": "MgZn", "space_group": "Pm-3m", "property": "relaxed structure and formation energy", "method": {"name": "r²SCAN", "program": "dft", "known_error": "On alloys and other crystals with few anions or none in our tests, it missed measured formation enthalpies by 0.05 eV per atom and volumes by 1.5% on average. Its competing phases and elements may have used any of our builds. Put on one zero, their energies agreed within 0.13 meV per atom in nine of ten, but about one magnetic run in fifty ended in another state."}, "notes": ["The hull is built from a list of measured and predicted phases of these elements, in the same method. Most of those were relaxed by a learned potential and then loosely by DFT, which in a few left the potential's cell as it was.", "The states at the Fermi level are averaged over about 0.1 eV.", "The formation energy is relative to hcp Mg and hcp Zn.", "The relaxed crystal is itself among the listed phases, one from the Materials Project."], "values": {"formation_energy_eV_per_atom": -0.068, "energy_above_hull_meV_per_atom": 55, "cohesive_energy_eV_per_atom": 1.66, "band_gap_eV": 0.0, "states_at_fermi_level_per_eV_per_atom": 0.29, "unenhanced_sommerfeld_coefficient_mJ_per_K2_per_mol_of_atoms": 0.68, "density_g_per_cm3": 4.29, "volume_Å3_per_atom": 17.36, "magnetic_order": "none", "dimensions_of_bonding": 3, "is_polar": false, "nearest_neighbours_Å": {"Mg–Zn": 2.83}, "neighbours": {"Mg": "8 Zn at 2.83 Å and 6 Mg at 3.26 Å", "Zn": "8 Mg at 2.83 Å and 6 Zn at 3.26 Å"}, "lowest_mixture_of_other_formulas": [{"formula": "MgZn2", "space_group": "P6_3/mmc", "share_of_atoms": 0.75, "formation_energy_eV_per_atom": -0.165, "structure_is_from": "the Materials Project"}, {"formula": "Mg", "share_of_atoms": 0.25}], "energy_above_that_mixture_meV_per_atom": 55}, "measured": ["Measured on MgZn (phase not stated): band gap 0 eV (metallic, no gap).", "Measured on MgZn (oP4 (AuCd type), Pmma): band gap 0 eV (a metal, no gap).", "Measured on MgZn (phase not stated): formation enthalpy -17.6 kJ/mol.", "Measured on MgZn (phase not stated): formation enthalpy -4 kcal/mol, or -0.0867 eV/atom (298 K).", "Measured on MgZn (phase not stated): formation enthalpy -4 kcal/mol (298 K)."], "structure": {"cell": {"a": 3.262}, "sites": [["Mg", "1a", 0, 0, 0], ["Zn", "1b", 0.5, 0.5, 0.5]], "relaxed_in": "r²SCAN", "before_relaxation": {"source": "a calculated one from the Alexandria database", "space_group": "P4/mmm", "cell": {"a": 3.105, "c": 3.748}, "sites": [["Mg", "1a", 0, 0, 0], ["Zn", "1d", 0.5, 0.5, 0.5]]}}, "notes_on_the_results": {"notes": ["DFT reaches this structure both by itself and after a learned potential has taken the relaxation's first steps. No distortion of lower symmetry was looked for, except any that an order of spins or orbitals brings, so the crystal may be unstable against one.", "The crystal's relaxation began in space group P4/mmm with 2 atoms in the primitive cell, and ended within 0.03 Å of the higher symmetry of space group Pm-3m.", "Another structure of this formula, one built by analogy with a form of MgCo, in space group Fd-3m, lies 53 meV per atom below the crystal. That structure has a formation energy of −0.121 eV per atom and 17.7 Å³ per atom, and is listed with 24 atoms in its primitive cell. On its own mesh of k-points, that structure's gap is zero in r²SCAN.", "No lower state came from starting with parallel spins."]}, "run_times": {"relaxation_and_ground_state": ["The learned potential PET-MAD, first guess at the structure, which DFT may not use (2 atoms): 11 s on 4 vCPUs (AMD EPYC).", "r²SCAN single point, 5 runs (2 atoms): from 6 s (256 k-points, spin-polarised) to 8 s (1,458 k-points, spin-polarised, light settings) on 4 vCPUs (Intel Xeon), summing to 34 s.", "r²SCAN relaxation, 5 runs (2 atoms): from 8 s (896 k-points, 5 steps) to 26 s (5,600 k-points, 7 steps) on 4 vCPUs (Intel Xeon), summing to 91 s.", "r²SCAN single point with band energies (2 atoms, 1,152 k-points, bands at 484 k-points): 8 s on 4 vCPUs (Intel Xeon).", "Together these used 9.6 vCPU-minutes."]}}